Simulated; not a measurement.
{"formula": "ZrO2", "space_group": "P4_2/nmc", "property": "thermal expansion", "method": {"name": "the quasi-harmonic approximation to first order (Grüneisen's relation), by finite displacements in r²SCAN", "program": "The DFT code for the forces and stresses, with our own scripts for the phonons and their sums", "known_error": "In our test of r²SCAN on 31 insulators without moments, mostly simple and all bonded in three dimensions, the mean coefficient near 300 K was typically 9% from the measured one, and nine in ten were within 20%, while the seven whose axes were compared, all uniaxial, were typically 1 × 10⁻⁶/K off along an axis and 4 at worst, which a crystal that expands more may exceed."}, "notes": ["The phonons are frozen waves at 4 special wavevectors, in supercells of up to 24 atoms, with the crystal pulled and pushed by up to 0.8%.", "The modes and the stiffness are kept as at 0 K, so above 300 K a real crystal's coefficient usually rises further than these do.", "The full quasi-harmonic approximation, which lets the crystal soften as it swells, tends to overshoot in insulators. Here it takes each frequency as a straight line in the strain, which raised its value by 1 to 8% in our test on seven cubic crystals.", "Left out are defects, melting and other changes of phase, and any anharmonicity beyond the modes' shift with strain.", "A mean coefficient is over the directions, and at one temperature unless a range is named. The bulk moduli are Reuss's bound. Those at 0 and 300 K are the static lattice's at those temperatures' volumes, so they have only the softening that comes from swelling. The modes are grouped by frequency, and their Grüneisen parameters are weighted by heat capacity. Those, the thermal pressures and any compliances are at the volume of 0 K with zero-point motion, and the mean coefficient is the thermal pressure over three times the modulus there.", "The remaining notes are on the crystal's structure and ground state.", "The gap in r²SCAN is typically 20 to 30% too narrow, by our tests."], "caution": "Some of these results are doubtful; see the notes after them.", "structure": {"origin_choice": 2, "cell": {"a": 3.601, "c": 5.228}, "sites": [["Zr", "2a", 0.75, 0.25, 0.75], ["O", "4d", 0.25, 0.25, 0.0532]], "relaxed_in": "r²SCAN", "starting_structure": "a calculated one from the Materials Project"}, "values": {"mean_linear_expansion_at_300_K_1e-6_per_K": 10.7, "expansion_by_axis_at_300_K_1e-6_per_K": {"a": 9.0, "b": 9.0, "c": 14.0}, "thermal_pressure_by_axis_at_300_K_MPa_per_K": {"a": 6.2, "b": 6.2, "c": 5.1}, "compliances_at_0_K_per_TPa": {"S11 + S12": 1.77, "S13": -0.37, "S33": 3.63}, "mean_linear_expansion_by_temperature_1e-6_per_K": {"100 K": 5.7, "200 K": 9.2, "300 K": 10.7, "400 K": 11.4, "500 K": 11.8, "700 K": 12.2, "1000 K": 12.4, "1300 K": null}, "mean_linear_expansion_from_300_to_1000_K_1e-6_per_K": 11.9, "fully_quasi_harmonic_expansion_at_300_K_1e-6_per_K": 11.6, "mean_gruneisen_parameter_at_300_K": 2.03, "mean_frequency_by_third_of_the_modes_cm-1": {"lowest": 157, "middle": 338, "highest": 597}, "gruneisen_parameter_by_third_of_the_modes": {"lowest": 3.0, "middle": 1.6, "highest": 0.9}, "part_of_mean_expansion_by_third_of_the_modes_1e-6_per_K": {"lowest": 6.6, "middle": 2.9, "highest": 1.1}, "thermal_pressure_at_300_K_MPa_per_K": 5.6, "zero_point_swelling_percent_of_volume": 0.72, "volume_at_300_K_Å3_per_atom": 11.45, "density_at_300_K_g_per_cm3": 5.96, "static_bulk_modulus_GPa": 182, "bulk_modulus_at_0_K_GPa": 175, "bulk_modulus_at_300_K_GPa": 170, "heat_capacity_at_constant_pressure_at_300_K_J_per_K_mol_atoms": 19.3, "specific_heat_at_300_K_J_per_g_K": 0.471}, "measured": ["Measured on ZrO2 (ZrO2 type, 7-coordinated, P21/c): bulk modulus 210 GPa.", "Measured on ZrO2 (P21/c): bulk modulus 159 GPa (powder, 298 K, synchrotron X-ray diffraction under hydrostatic pressure).", "Measured: density 6.1 g/cm³ (tetragonal).", "Measured: density 6.1 g/cm³ (tetragonal, theoretical density).", "Measured: heat capacity 17.2 J/(K·mol of atoms) (tetragonal, ceramic, 298 K).", "Measured: heat capacity 51.6 J/(mol K) (tetragonal, ceramic, 298 K).", "Measured: linear thermal expansion coefficient 10 10⁻⁶/K (tetragonal, ceramic, yttria-stabilised (Y-TZP)).", "Measured: linear thermal expansion coefficient 10.4 10⁻⁶/K (tetragonal).", "Measured: linear thermal expansion coefficient 11.4 10⁻⁶/K (tetragonal, along c, yttria-stabilised).", "Measured: linear thermal expansion coefficient 10.5 10⁻⁶/K (tetragonal, ceramic, 303 to 873 K, Y2O3-stabilised (Y-TZP)).", "Measured: linear thermal expansion coefficient 10.5 10⁻⁶/K (tetragonal, 273 to 1273 K).", "Measured: volume 11.16 Å³/atom (diffraction)."], "ground_state": {"method": "r²SCAN", "program": "dft", "energy_above_hull_meV_per_atom": 27, "magnetic_order": "none"}, "notes_on_the_results": {"notes": ["As a check, a set that samples the zone more coarsely (2 special wavevectors, in supercells of up to 24 atoms) gives a mean coefficient of 11.2 × 10⁻⁶/K and a mean Grüneisen parameter of 2.12. Along an axis the two sets' coefficients differ by up to 0.5 × 10⁻⁶/K. Both sets were chosen from the lattice alone, since none of the learned potentials could guide the choice.", "By 1300 K its length along an axis has changed by over 1.7%, beyond which this first-order theory isn't trusted. At face value, and if the crystal stays solid, its mean coefficient is 12.5 × 10⁻⁶/K at 1300 K, which isn't counted as a result.", "In the coarser set of wavevectors, the Grüneisen parameters of the groups of modes differ by up to 0.20, and their mean frequencies by up to 2%.", "Modes with a negative Grüneisen parameter cancel 0% of what the rest adds to the mean coefficient. In the coarser set that share is 0%.", "In DFT the crystal passes our test of stability at the wavevectors that give these numbers, at the volume that it has at rest. But in the learned potentials PET-OMAD, PET-MAD and PET-OMat, which relax the structure in place of DFT, the crystal has imaginary modes of 37i, 50i and 44i cm⁻¹ at rest or under a slight strain. None of the distortions that DFT tried, frozen in with nothing relaxed, lowers its energy noticeably. If it has a very soft mode after all, so few wavevectors miss what that adds.", "A separate calculation of its harmonic spectrum, by frozen waves, found no imaginary mode at its own wavevectors.", "The remaining notes are on the crystal's structure and ground state.", "The crystal lies 27 meV per atom above another structure of this formula, a measured one (COD 2300296) in space group P2_1/c."]}, "run_times": {"this_property": ["The learned potential PET-OMAD, relaxation, and quasi-harmonic phonons in supercells (6-atom unit cell): 71 s on 4 vCPUs (Intel Xeon).", "The learned potential PET-MAD, relaxation, and quasi-harmonic phonons in supercells (6-atom unit cell): 2.1 min on 4 vCPUs (AMD EPYC).", "The learned potential PET-OMat, relaxation, and quasi-harmonic phonons in supercells (6-atom unit cell): 49 s on 4 vCPUs (AMD EPYC).", "The learned potential PET-MAD, search for soft phonons and shears in small supercells, with nothing relaxed (6-atom unit cell, 23 irreducible q-points): 31 s on 4 vCPUs (AMD EPYC).", "The learned potential PET-OMat, search for soft phonons and shears in small supercells, with nothing relaxed (6-atom unit cell, 23 irreducible q-points): 20 s on 4 vCPUs (AMD EPYC).", "r²SCAN single point, 68 runs: from 2 s (6 atoms, 288 k-points) to 47 s (24 atoms, 40 k-points) on 4 vCPUs (AMD EPYC), summing to 23 min.", "r²SCAN single point, 24 runs (24 atoms, 48 k-points): 7 to 31 s each on 16 vCPUs, summing to 5.3 min.", "Together these used 3.3 vCPU-hours."]}}